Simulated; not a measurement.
{"formula": "Na2ScSbSe4", "space_group": "P2/m", "property": "band gap", "method": {"name": "HSE06, without phonons or spin–orbit coupling, but for the values that name the coupling", "program": "dft", "known_error": "In our tests on 150 semiconductors to which it gave 1 to 4 eV, HSE06 missed the measured gap by 0.3 eV on average, and was up to about 1 eV too narrow in ionic ones."}, "notes": ["The change that spin–orbit coupling makes to the gap is from HSE06 made self-consistent with it.", "In our tests on 16 gaps under 4 eV, HSE06 with the coupling was 0.2 eV narrower than measured on average, and it can be 1 eV narrower in an ionic crystal.", "Coordinates of k are in the reciprocal axes of the conventional cell."], "values": {"band_gap_eV": 1.77, "gap_type": "indirect", "valence_top_at": "zone-boundary point k = (0, 0.5, 0)", "conduction_bottom_at": "zone-boundary point k = (0, 0, 0.5)", "least_direct_gap_eV": 1.86, "least_direct_gap_at": "zone-boundary point k = (0.5, 0, 0)", "band_gap_with_spin_orbit_eV": 1.72, "least_direct_gap_with_spin_orbit_eV": 1.78}, "structure": {"cell": {"a": 7.014, "b": 4.003, "c": 7.223, "beta": 108.49}, "sites": [["Na", "1a", 0, 0, 0], ["Na", "1e", 0.5, 0.5, 0], ["Sc", "1f", 0, 0.5, 0.5], ["Sb", "1g", 0.5, 0, 0.5], ["Se", "2m", 0.2309, 0, 0.7224], ["Se", "2n", 0.2436, 0.5, 0.2701]], "relaxed_in": "r²SCAN+rVV10", "starting_structure": "a calculated one from the Alexandria database"}, "ground_state": {"method": "r²SCAN+rVV10", "program": "dft", "energy_above_hull_meV_per_atom": 16, "band_gap_eV": 1.5, "band_gap_with_spin_orbit_eV": 1.47, "magnetic_order": "none"}, "run_times": {"this_property": ["HSE06 single point with band energies (8 atoms, 80 k-points, bands at 7 k-points): 24 s on 16 vCPUs (AMD EPYC).", "HSE06 single point (8 atoms, 16 k-points): 8 s on 16 vCPUs (Intel Xeon).", "HSE06+SOC single point (8 atoms, 16 k-points): 36 s on 16 vCPUs (Intel Xeon).", "Together these used 18 vCPU-minutes."]}}